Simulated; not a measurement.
{"formula": "MgZnS2", "space_group": "P-4m2", "property": "point defect", "of": {"defect": "Mg vacancy"}, "method": {"name": "HSE06 supercell at one k-point, with the atoms held where r²SCAN left them after a search in PBEsol, and corrected for its size", "program": "VASP 6.6.1, with our DFT code for the band gap and the permittivities, and pydefect 0.10.1 for the correction", "known_error": "This sort of defect wasn't checked systematically, but donors' levels deeper than 0.1 eV were 0.3 eV from measured ones on average, and anion vacancies' 0.5 eV; it binds localised holes less deeply than our study in r²SCAN, by up to 2 eV in the widest gaps."}, "notes": ["Charges from +4 to −2 were calculated, in a supercell of 48 atoms whose images lie 10.3 Å apart. There, at one mean-value k-point, away from Γ, VASP relaxed 44 defect structures with PBEsol, and then, with r²SCAN, the best at each charge that the defect held. A relaxation stops, often at its first step in the second functional, once it is predicted to gain under 4 meV more in the first or 8 meV in the second, and that gain is counted. One that runs out of steps may have up to 50 meV left. The size correction (after Kumagai and Oba) uses a static permittivity of 7.2 to 7.5 by axis.", "Only the nearest neighbours are listed, so longer bonds may be left out.", "The remaining notes are on the crystal's structure and ground state.", "The gap in r²SCAN is typically 20 to 30% too narrow, by our tests."], "caution": "Some of these results are doubtful; see the notes after them.", "structure": {"cell": {"a": 3.901, "c": 5.545}, "sites": [["Mg", "1a", 0, 0, 0], ["Zn", "1c", 0.5, 0.5, 0.5], ["S", "2g", 0, 0.5, 0.2626]], "relaxed_in": "r²SCAN", "starting_structure": "a calculated one from the Materials Project"}, "values": {"host_band_gap_eV": 3.81, "stable_charges": [4, 2, 0, -2], "further_charges_may_be_stable": true, "transition_levels": [{"charges": "+4/+2", "above_valence_band_eV": 0.08, "below_conduction_band_eV": 3.72}, {"charges": "+2/0", "above_valence_band_eV": 1.0, "below_conduction_band_eV": 2.81}, {"charges": "0/-2", "above_valence_band_eV": 1.61, "below_conduction_band_eV": 2.2}]}, "ground_state": {"method": "r²SCAN", "program": "our DFT code", "energy_above_hull_meV_per_atom": 31, "magnetic_order": "none"}, "notes_on_the_results": {"notes": ["VASP then ran HSE06 on seven of the defect's structures and on the perfect cell, with the atoms held. Those are the states that were stable in r²SCAN or might become so, and the hybrid hasn't tested any other charge. The valence-band top is the perfect cell's highest level, moved by r²SCAN's step from its k-point to the true top, and the gap of 3.8 eV is HSE06's by our DFT code.", "As the Fermi level rises through the gap, the defect's charge goes from +4 to +2, then 0, then −2. (+4/+2) lies 0.08 eV above the valence-band top and 3.72 eV below the conduction-band bottom. It takes more than one electron at once, but there the charge +3 lies 0.04 eV higher, so near that a negative U isn't shown. (+2/0) lies 1.00 eV above the valence-band top and 2.81 eV below the conduction-band bottom. It takes more than one electron at once, and there the charge +1 lies at most 1.00 eV higher (which is what a free hole adds to the charge of 0), so the size of any negative U isn't known. (0/−2) lies 1.61 eV above the valence-band top and 2.20 eV below the conduction-band bottom. It takes more than one electron at once (negative U), and there the charge −1 lies 0.12 eV higher.", "Counting from the valence-band top, the study from r²SCAN's energies, in the same gap, has (+3/+2) at 0.12 eV; (+2/0) at 0.93 eV; (0/−1) unsettled at 1.05 eV; (−1/−2) at 1.98 eV. That study's energy at a charge of −1 isn't plain r²SCAN's, whose self-interaction tends to spread a carrier. The trapped hole's energy is taken from its orbital, as calculated in the same structure without that carrier.", "At a charge of −2, its 4 nearest S (at first 2.43 Å away) move about 0.05 Å inwards. At a charge of 0, one S atom nearby moves 1.0 Å, and then has 1 S at 2.11 Å, 1 Zn at 2.39 Å and 1 Mg at 2.47 Å, while one other S atom moves 0.9 Å. At a charge of +2, one S atom nearby moves 2.2 Å, into the empty site, and then has 2 S at 2.09 Å. At a charge of +4, one S atom nearby moves 2.0 Å, into the empty site, and then has 2 S at 1.99 to 2.11 Å, while one other S atom moves 1.9 Å towards the site, and 4 atoms have between them formed 3 S–S bonds of 1.99 to 2.11 Å.", "With self-interaction taken out, the study in r²SCAN traps a hole 1.98 eV from the valence-band top, at a charge of −1. Methods can differ by half an eV or more on such a carrier, even on one structure.", "At a charge of 0 or above, the vacancy's holes can bond the anions around it in many ways. So further starting structures brought those anions together, or moved one towards the empty site. The most promising new structures, if any, were also relaxed in r²SCAN, and count where it finds them clearly lower. A still lower one isn't ruled out. That near the valence-band top, and at so high a charge, (+4/+2) may not lie in the gap at all, given the error of the correction for the cell's size.", "HSE06 often makes so wide a gap too narrow, by a few tenths of an eV or, in the widest, by over 2 eV, so levels may lie further from one edge or both than is given, and one just inside the true gap may be missed."]}, "run_times": {"this_property": ["Our DFT code, r²SCAN single point (4 atoms, 96 k-points): 4 s on 4 vCPUs (AMD EPYC).", "Our DFT code, HSE06 single point (4 atoms, 64 k-points): 4 s on 16 vCPUs (AMD EPYC).", "Our DFT code, r²SCAN single point with band energies (4 atoms, 216 k-points, bands at 4 k-points): 5 s on 4 vCPUs (Intel Xeon 6975P-C).", "Our DFT code, r²SCAN DFPT Γ-point phonons, permittivity and Born charges with their ground state (4 atoms, 96 k-points, further k-points of its own for the field's response): 24 s on 4 vCPUs (Intel Xeon 6975P-C).", "pydefect, finite-size charge corrections, 55 runs: 2 to 4 s each on 4 vCPUs, summing to 2.0 min.", "Its runs, timed or not, include those on the perfect crystal, and the semilocal search for the defect's structures."]}}